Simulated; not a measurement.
{"formula": "TiVCP", "space_group": "P6_3mc", "property": "plasma frequency and Fermi velocity", "method": {"name": "r²SCAN", "program": "The DFT code and BoltzTraP2 26.3.1", "known_error": "In our tests on 28 metals, its plasma frequencies missed the measured ones by 13% in the median and were mostly too high, most of all in the magnets Fe and FeSn, at 1.7 and 2.6 times the measured."}, "notes": ["BoltzTraP2 interpolated the bands from 1183 irreducible k-points. The sums over the Fermi surface are at 300 K, without spin–orbit coupling. The plasma frequency is Drude's, unscreened. All electrons are taken to have one mean free path λ, which isn't calculated. Correlations that make electrons heavier are left out."], "values": {"plasma_frequency_eV": 2.37, "rms_fermi_velocity_1e5_m_per_s": 3.47, "resistivity_times_mean_free_path_1e-16_ohm_m2": 31.6, "lowest_plasma_frequency_eV": 2.29, "highest_plasma_frequency_eV": 2.53, "resistivity_times_mean_free_path_along_best_axis_1e-16_ohm_m2": 31.6, "resistivity_times_mean_free_path_along_worst_axis_1e-16_ohm_m2": 31.6}, "structure": {"cell": {"a": 3.118, "c": 11.154}, "sites": [["Ti", "2b", "1/3", "2/3", 0], ["V", "2b", "1/3", "2/3", 0.3009], ["C", "2a", 0, 0, 0.3975], ["P", "2b", "1/3", "2/3", 0.6582]], "relaxed_in": "r²SCAN", "starting_structure": "a calculated one from the Open Quantum Materials Database"}, "ground_state": {"method": "r²SCAN", "program": "dft", "energy_above_hull_meV_per_atom": 0, "magnetic_order": "none"}, "notes_on_the_results": {"notes": ["The plasma frequency is 2.29 eV in the ab plane and 2.53 along c, with a root mean square of 2.37. On their own k-mesh, these sums have 0.21 states per eV and atom at the Fermi level."]}, "run_times": {"this_property": ["r²SCAN single point with band energies, 2 runs (8 atoms, 676 k-points): 17 s (bands at 81 k-points) and 24 s (bands at 192 k-points) on 4 vCPUs (AMD EPYC).", "r²SCAN single point with band energies, 5 runs (8 atoms, 676 k-points): from 9 s (bands at 320 k-points) to 18 s (bands at 1,183 k-points) on 16 vCPUs (AMD EPYC), summing to 65 s.", "BoltzTraP2, band interpolation and Boltzmann transport, 4 runs (8 atoms, 9 bands): from 3 s (81 irreducible k-points) to 12 s (1,183 irreducible k-points) on 4 vCPUs (Intel Xeon), summing to 23 s.", "Together these used 22 vCPU-minutes."]}}